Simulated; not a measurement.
{"formula": "Rb3Li2F6", "space_group": "Fmmm", "property": "band gap", "method": {"name": "HSE06, without phonons or spin–orbit coupling", "program": "dft", "known_error": "In our tests HSE06 and r²SCAN disagreed on which magnets are half-metals, as on Co₂MnSi and Co₂FeSi, and we have no test of one spin's gap against measurement."}, "notes": ["HSE06 exaggerates a metal's splitting of the spins, and can make a half-metal of one that really has no such gap, or no moments.", "The calculation keeps the crystal's symmetry, so it could miss a gap that needs orbitals or charges to order, or atoms to pair.", "The remaining notes are on the crystal's structure and ground state.", "r²SCAN can give a metal moments that are too large, or that the real one lacks, and can choose the wrong order."], "caution": "The crystal's structure or ground state is in some doubt; see the notes after the results.", "structure": {"cell": {"a": 5.437, "b": 5.767, "c": 22.647}, "sites": [["Rb", "4a", 0, 0, 0], ["Rb", "8i", 0, 0, 0.1838], ["Li", "8i", 0, 0, 0.3919], ["F", "8i", 0, 0, 0.3097], ["F", "16j", 0.25, 0.25, 0.0882]], "relaxed_in": "r²SCAN", "starting_structure": "a calculated one from the Alexandria database"}, "values": {"band_gap_eV": 0.0, "gap_of_one_spin_eV": 7.63, "sizes_of_the_largest_moments_within_atomic_spheres_μB": {"F": 0.24}}, "ground_state": {"method": "r²SCAN", "program": "dft", "energy_above_hull_meV_per_atom": 49, "band_gap_eV": 0.0, "magnetic_order": "ferromagnetic", "kind_of_order_is_decided_in_this_method": false}, "notes_on_the_results": {"notes": ["It is a half-metal in HSE06: the majority spin has a gap of 7.63 eV, with the Fermi level about 0.3 eV above the gap's lower edge.", "In r²SCAN it is a half-metal too.", "The remaining notes are on the crystal's structure and ground state.", "The crystal's relaxation began in space group I4/mmm with 11 atoms in the primitive cell, and didn't keep that symmetry.", "The magnetic order is undecided, since the lowest states are too close to rank with confidence.", "The ground state's Fermi level lies about 0.3 eV below a gap of about 6.5 eV, with 1 hole between them for every 11 atoms. The crystal's carriers and moments are those of holes in its anions' p bands. A functional without exact exchange spreads such holes too far, and so can a hybrid on the same symmetric structure. A real crystal would probably trap them, on single anions or in bonds between two, and not be a magnetic metal."]}, "run_times": {"this_property": ["HSE06 single point with band energies (11 atoms, 135 k-points, bands at 9 k-points, spin-polarised): 71 s on 16 vCPUs (Intel Xeon)."]}}